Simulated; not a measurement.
{"material": "amorphous SiO₂/largely crystalline HfO₂ with an oxide layer of 75% Ge and 25% Ce", "family": "dipole layers between amorphous silica and largely crystalline hafnia", "design": {"dopant": "Ge", "codopant": "Ce", "share": 25}, "added_cations_1e14_per_cm2": {"Ce": 1.81, "Ge": 5.44}, "method": "Learned potentials made this structure. NEP89 quenched the two films, and PET-MAD relaxed them, and then, with every mass set to 25 u, melted the middle of the stack at 5000 K, held it at 3200 K for 4.5 ps, cooled it to 1400 K in 9 ps and then to 100 K, and relaxed it. r²SCAN at 500 eV (PAW, Γ point, dipole correction) then relaxed it for up to 12 steps, towards 0.12 eV/Å. Atoms tagged 0 stayed where the potentials put them, and those tagged 2 moved as one body. The undoped stacks' and crystalline oxides' values were calculated beforehand in the DFT code, with the same PAW files. A threshold shift is the vacuum step of a blank, which is the same stack with a layer of HfO₂, less this stack's.", "check_against_measurements": "This method missed its check: for six elements, differences between mean shifts were 0.32 V off, where 0.25 was allowed and predicting no change gives 0.44. That supports a large change's direction, and not its size. The other quantities are unchecked. No measured shift was compared for Ce. No measured shift was compared for Ge.", "limits": "There is no silicon channel, gate metal or fixed charge, and the layer was put at the interface by hand. The potentials have no explicit long-range electrostatics. PET-MAD's energies favour large dipoles more than r²SCAN's do, so it probably exaggerates differences between layers. The slab's free faces can set its gap. The melt's height is fixed by an assumed volume for each oxide, which the added thickness mostly repeats.", "note": "This is one small glass. Its step scatters from glass to glass by 0.6 to 1.2 V, depending on the layer, so only the mean of many is a prediction. A state's shares are as the DFT code divides it among the atoms, and another division would give other shares.", "zero_of_the_shifts": "The blank only adds HfO₂ to HfO₂, which should shift nothing, yet its vacuum step lies 0.26 ± 0.05 V from that of the stack with no layer, for an unknown cause. So the zero of these shifts is unsure by about that much, and those from the blank were mostly more negative than the measured ones.", "threshold_shift_of_all_cells_V": {"mean": -0.281, "standard_error": 0.07, "cells": 121, "mean_from_the_stack_with_no_layer": -0.006}, "r2SCAN": {"vacuum_step_hafnia_less_silica_eV": -1.69, "slab_gap_eV": 1.761, "highest_filled_state_shares": {"O": 0.94, "Si": 0.0, "Hf": 0.05, "Ge": 0.0, "Ce": 0.01}, "lowest_empty_state_shares": {"O": 0.04, "Si": 0.0, "Hf": 0.0, "Ge": 0.0, "Ce": 0.95}, "threshold_shift_V": 0.325, "largest_force_left_eV_per_angstrom": 0.099, "dopants": {"Ce": {"effective_coordination_number": 4.4, "oxygen_bond_angstrom": 2.191, "share_of_its_oxygens_on_Si": 0.33, "share_of_its_oxygens_on_Hf": 0.67}, "Ge": {"effective_coordination_number": 3.96, "oxygen_bond_angstrom": 1.755, "share_of_its_oxygens_on_Si": 0.3, "share_of_its_oxygens_on_Hf": 0.45}}, "Si_O_Si_bridges": 43, "oxygens_on_one_Si": 10, "O_O_bonds": 0}, "structure_from_the_learned_potentials": {"cell_angstrom": [10.5, 10.5, 29.0], "elements": "O O O O O Si Si O Si Si Si Si O O O O O O Si O O O Si O Si Si O Si Si O O O O O O Si O O O O Si O O O O Si Si Si O O O Si Si Si O O O O O O O Si O O O Si O O Si Si O O Hf O O O Hf Hf O O O O Hf O O Hf O O Hf O Hf O O O Hf O O O O O Hf Hf O O O O O O O Hf O O O O O O O Hf Hf Hf Hf O O O O O Hf O O Hf Hf O O Hf Hf O O Hf Hf O Hf Hf O O Ge O Ce O Ge O Ce O O Ge Ge O Ge O Ge O O O O O O O O O", "tags": "000111011101001011000011101100111010001100010100101011000010011110001111122112112121112111222211122221122222211211121122211122222212112112111221111111111111111111111111", "positions_angstrom": [[0.65, 7.372, 8.522], [7.923, 1.244, 8.751], [8.606, 9.774, 5.738], [1.117, 3.125, 14.184], [3.081, 0.147, 10.74], [8.029, 6.664, 9.882], [7.054, 9.508, 6.181], [5.145, 0.076, 14.932], [7.995, 2.856, 9.134], [5.992, 6.104, 12.312], [3.577, 5.791, 7.113], [6.068, 0.116, 13.612], [9.646, 9.429, 8.046], [1.666, 3.479, 5.186], [8.926, 8.006, 10.024], [0.365, 2.667, 7.284], [1.15, 4.266, 10.071], [9.706, 4.823, 17.514], [6.63, 6.561, 6.916], [2.725, 1.775, 6.808], [2.504, 6.864, 6.514], [7.392, 6.573, 8.361], [0.008, 0.559, 12.614], [0.656, 1.069, 11.222], [5.346, 3.61, 10.917], [6.426, 0.661, 8.488], [5.559, 0.352, 9.809], [10.124, 4.321, 10.672], [10.016, 9.482, 6.478], [9.395, 3.806, 5.414], [9.257, 3.034, 10.14], [9.139, 5.505, 10.136], [4.976, 10.404, 12.425], [0.58, 0.2, 6.295], [7.761, 5.972, 18.772], [1.262, 1.297, 7.298], [8.175, 3.65, 7.726], [7.003, 2.709, 5.487], [6.545, 3.328, 9.811], [3.953, 4.327, 10.469], [0.353, 3.848, 6.138], [1.536, 0.612, 8.726], [5.041, 6.431, 7.205], [4.772, 2.2, 11.443], [3.737, 4.37, 6.367], [2.844, 6.627, 12.475], [5.783, 1.675, 5.796], [3.136, 2.977, 5.802], [10.32, 4.452, 12.277], [4.432, 2.27, 5.069], [2.328, 0.884, 15.742], [7.929, 3.869, 6.14], [2.567, 5.093, 10.05], [1.542, 0.137, 10.246], [6.676, 9.743, 7.754], [6.801, 7.912, 6.011], [5.627, 1.62, 7.431], [6.175, 0.134, 5.355], [2.313, 6.419, 10.948], [0.434, 5.36, 6.754], [0.163, 8.031, 6.061], [10.247, 8.509, 9.245], [0.798, 9.206, 10.26], [6.027, 4.478, 12.107], [2.584, 8.052, 13.172], [0.928, 6.899, 6.967], [2.892, 5.455, 8.545], [7.207, 5.324, 6.029], [4.576, 0.659, 11.043], [0.719, 4.629, 13.637], [2.099, 5.439, 13.313], [4.445, 6.52, 12.303], [1.675, 2.046, 19.274], [1.594, 0.078, 21.918], [10.338, 8.183, 23.928], [4.876, 10.416, 18.802], [9.222, 6.296, 16.105], [3.341, 1.494, 22.401], [3.214, 3.718, 15.667], [1.556, 0.087, 18.556], [6.843, 0.125, 23.873], [10.428, 1.387, 20.313], [10.339, 6.743, 22.404], [9.602, 1.812, 13.14], [9.412, 7.776, 17.556], [1.587, 5.73, 19.674], [5.09, 7.858, 22.114], [6.076, 1.506, 17.33], [3.218, 7.484, 17.279], [3.902, 9.229, 16.627], [5.091, 9.331, 23.503], [8.602, 5.329, 21.918], [3.34, 0.125, 23.874], [8.587, 7.855, 22.116], [5.496, 5.635, 19.705], [3.352, 1.673, 20.308], [3.468, 5.99, 20.308], [6.837, 8.184, 23.931], [5.09, 2.609, 22.111], [6.842, 5.374, 23.873], [5.091, 4.08, 23.502], [5.253, 8.924, 20.082], [9.962, 9.202, 19.924], [10.343, 5.374, 23.878], [3.341, 5.376, 23.876], [3.341, 8.185, 23.929], [8.602, 0.078, 21.918], [1.593, 5.328, 21.919], [10.343, 0.123, 23.876], [1.534, 9.334, 20.061], [6.777, 4.171, 20.235], [8.591, 2.606, 22.116], [4.832, 7.517, 18.634], [3.372, 8.91, 20.591], [1.725, 7.698, 18.812], [1.59, 7.856, 22.118], [6.605, 8.436, 16.132], [5.664, 10.061, 16.86], [3.339, 6.745, 22.403], [6.838, 6.745, 22.404], [1.591, 9.33, 23.504], [6.54, 6.636, 13.732], [6.646, 7.248, 20.425], [0.704, 2.476, 17.046], [5.095, 0.082, 21.918], [10.342, 2.934, 23.925], [8.591, 9.329, 23.503], [6.839, 2.935, 23.927], [1.593, 2.606, 22.114], [1.593, 4.08, 23.503], [8.647, 0.576, 19.645], [3.343, 2.934, 23.928], [7.345, 9.411, 19.285], [8.563, 7.787, 19.398], [6.84, 1.496, 22.402], [10.133, 6.378, 20.217], [8.894, 0.045, 15.126], [8.594, 4.08, 23.503], [5.239, 1.909, 19.03], [9.237, 0.346, 17.75], [8.648, 4.566, 19.747], [10.342, 1.493, 22.402], [5.092, 5.33, 21.917], [2.565, 5.476, 17.77], [8.494, 1.65, 14.459], [9.359, 7.937, 14.833], [0.094, 9.614, 16.881], [3.251, 2.572, 18.037], [3.616, 4.137, 17.304], [7.369, 5.772, 16.018], [2.86, 9.652, 14.522], [9.51, 9.76, 12.474], [8.634, 2.845, 15.698], [6.131, 6.865, 15.461], [8.69, 9.2, 13.913], [5.11, 4.268, 18.212], [9.541, 3.114, 17.179], [8.74, 2.734, 18.709], [1.888, 2.535, 15.622], [6.874, 6.679, 11.041], [0.918, 3.89, 19.526], [6.93, 1.505, 13.679], [1.642, 8.335, 16.078], [6.835, 1.414, 20.234], [10.355, 5.34, 14.788], [1.188, 0.08, 13.595], [4.482, 6.492, 15.957], [7.022, 9.319, 13.452]]}, "structure_after_r2SCAN": {"cell_angstrom": [10.5, 10.5, 29.0], "elements": "O O O O O Si Si O Si Si Si Si O O O O O O Si O O O Si O Si Si O Si Si O O O O O O Si O O O O Si O O O O Si Si Si O O O Si Si Si O O O O O O O Si O O O Si O O Si Si O O Hf O O O Hf Hf O O O O Hf O O Hf O O Hf O Hf O O O Hf O O O O O Hf Hf O O O O O O O Hf O O O O O O O Hf Hf Hf Hf O O O O O Hf O O Hf Hf O O Hf Hf O O Hf Hf O Hf Hf O O Ge O Ce O Ge O Ce O O Ge Ge O Ge O Ge O O O O O O O O O", "tags": "000111011101001011000011101100111010001100010100101011000010011110001111122112112121112111222211122221122222211211121122211122222212112112111221111111111111111111111111", "positions_angstrom": [[0.65, 7.372, 8.522], [7.923, 1.244, 8.751], [8.606, 9.774, 5.738], [1.282, 2.931, 14.073], [3.115, 0.055, 10.74], [8.061, 6.632, 9.863], [7.054, 9.508, 6.181], [5.324, -0.168, 14.902], [7.981, 2.846, 9.124], [6.027, 6.012, 12.259], [3.577, 5.791, 7.113], [6.196, -0.064, 13.557], [9.646, 9.429, 8.046], [1.666, 3.479, 5.186], [8.935, 7.987, 10.023], [0.365, 2.667, 7.284], [1.143, 4.185, 10.0], [9.849, 4.622, 17.476], [6.63, 6.561, 6.916], [2.725, 1.775, 6.808], [2.504, 6.864, 6.514], [7.392, 6.573, 8.361], [0.124, 0.456, 12.619], [0.731, 1.035, 11.236], [5.322, 3.52, 10.896], [6.426, 0.661, 8.488], [5.576, 0.313, 9.804], [10.14, 4.27, 10.652], [10.016, 9.482, 6.478], [9.395, 3.806, 5.414], [9.223, 3.013, 10.153], [9.186, 5.488, 10.132], [5.045, 10.284, 12.407], [0.58, 0.2, 6.295], [7.922, 5.749, 18.699], [1.262, 1.297, 7.298], [8.175, 3.65, 7.726], [7.003, 2.709, 5.487], [6.51, 3.274, 9.779], [3.921, 4.199, 10.43], [0.353, 3.848, 6.138], [1.536, 0.612, 8.726], [5.041, 6.431, 7.205], [4.785, 2.11, 11.474], [3.737, 4.37, 6.367], [2.894, 6.504, 12.443], [5.783, 1.675, 5.796], [3.136, 2.977, 5.802], [10.406, 4.354, 12.254], [4.432, 2.27, 5.069], [2.51, 0.701, 15.707], [7.929, 3.869, 6.14], [2.557, 5.004, 10.018], [1.578, 0.102, 10.23], [6.676, 9.743, 7.754], [6.801, 7.912, 6.011], [5.627, 1.62, 7.431], [6.175, 0.134, 5.355], [2.31, 6.31, 10.942], [0.434, 5.36, 6.754], [0.163, 8.031, 6.061], [10.246, 8.503, 9.24], [0.818, 9.184, 10.242], [6.001, 4.393, 12.074], [2.582, 7.912, 13.148], [0.928, 6.899, 6.967], [2.892, 5.455, 8.545], [7.207, 5.324, 6.029], [4.605, 0.575, 11.051], [0.857, 4.45, 13.583], [2.238, 5.265, 13.28], [4.497, 6.492, 12.244], [1.874, 1.819, 19.177], [1.791, -0.178, 21.825], [10.536, 7.928, 23.835], [5.05, 10.197, 18.756], [9.346, 6.081, 16.034], [3.539, 1.239, 22.309], [3.402, 3.49, 15.563], [1.757, -0.15, 18.46], [7.04, -0.131, 23.78], [10.642, 1.121, 20.224], [10.537, 6.487, 22.312], [9.688, 1.678, 13.155], [9.6, 7.558, 17.466], [1.777, 5.484, 19.578], [5.287, 7.602, 22.022], [6.263, 1.259, 17.272], [3.375, 7.275, 17.206], [4.066, 9.016, 16.573], [5.288, 9.075, 23.41], [8.799, 5.074, 21.826], [3.538, -0.13, 23.782], [8.785, 7.6, 22.024], [5.702, 5.407, 19.593], [3.537, 1.438, 20.221], [3.666, 5.733, 20.2], [7.034, 7.928, 23.838], [5.288, 2.353, 22.018], [7.039, 5.118, 23.781], [5.288, 3.825, 23.409], [5.42, 8.696, 20.016], [10.144, 8.962, 19.832], [10.541, 5.119, 23.785], [3.538, 5.12, 23.783], [3.539, 7.93, 23.836], [8.799, -0.178, 21.826], [1.79, 5.072, 21.826], [10.54, -0.132, 23.783], [1.716, 9.112, 19.978], [6.958, 3.924, 20.128], [8.788, 2.351, 22.023], [4.995, 7.314, 18.554], [3.548, 8.652, 20.532], [1.897, 7.47, 18.739], [1.787, 7.6, 22.025], [6.774, 8.189, 16.079], [5.846, 9.807, 16.833], [3.536, 6.49, 22.311], [7.036, 6.489, 22.312], [1.788, 9.075, 23.411], [6.617, 6.49, 13.675], [6.84, 7.043, 20.342], [0.886, 2.306, 16.949], [5.293, -0.174, 21.825], [10.54, 2.678, 23.833], [8.788, 9.074, 23.411], [7.036, 2.679, 23.834], [1.791, 2.35, 22.021], [1.79, 3.824, 23.41], [8.838, 0.342, 19.552], [3.54, 2.678, 23.835], [7.54, 9.186, 19.106], [8.741, 7.56, 19.307], [7.037, 1.241, 22.31], [10.318, 6.138, 20.125], [8.993, -0.164, 15.093], [8.792, 3.824, 23.41], [5.43, 1.69, 18.959], [9.459, 0.16, 17.66], [8.839, 4.344, 19.664], [10.54, 1.237, 22.309], [5.289, 5.075, 21.824], [2.724, 5.242, 17.672], [8.583, 1.457, 14.46], [9.447, 7.709, 14.738], [0.276, 9.385, 16.816], [3.454, 2.394, 17.972], [3.816, 3.936, 17.188], [7.506, 5.524, 15.928], [3.038, 9.52, 14.44], [9.669, 9.63, 12.457], [8.746, 2.655, 15.693], [6.27, 6.634, 15.407], [8.816, 9.016, 13.85], [5.312, 4.09, 18.08], [9.716, 2.912, 17.128], [8.945, 2.495, 18.663], [2.048, 2.346, 15.516], [6.903, 6.595, 11.006], [1.093, 3.649, 19.443], [7.029, 1.333, 13.654], [1.806, 8.152, 15.999], [7.032, 1.16, 20.154], [10.537, 5.118, 14.787], [1.319, -0.021, 13.584], [4.624, 6.267, 15.899], [7.157, 9.157, 13.332]]}, "run_times": ["melt and quench of 2 cells with the learned potential PET-MAD, 64 runs (168 atoms): 2,099 to 6,248 s each on 4 vCPUs (AMD EPYC, Intel Xeon).", "r²SCAN relaxation, 127 runs (168 atoms): 336 to 10,335 s each on 16 vCPUs (AMD EPYC, Intel Xeon).", "HSE06 single point, 4 runs (168 atoms): 605 to 1,280 s each on 16 vCPUs (AMD EPYC, Intel Xeon)."]}